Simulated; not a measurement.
{"formula": "Ca2Rh4ZnGe3", "space_group": "P-4m2", "property": "plasma frequency and Fermi velocity", "method": {"name": "r²SCAN", "program": "The DFT code and BoltzTraP2 26.3.1", "known_error": "In our tests on 28 metals, its plasma frequencies missed the measured ones by 13% in the median and were mostly too high, most of all in the magnets Fe and FeSn, at 1.7 and 2.6 times the measured."}, "notes": ["BoltzTraP2 interpolated the bands from 126 irreducible k-points. The sums over the Fermi surface are at 300 K, without spin–orbit coupling. The plasma frequency is Drude's, unscreened. All electrons are taken to have one mean free path λ, which isn't calculated. Correlations that make electrons heavier are left out."], "structure": {"cell": {"a": 4.19, "c": 10.082}, "sites": [["Ca", "2g", 0, 0.5, 0.2509], ["Rh", "1a", 0, 0, 0], ["Rh", "1b", 0.5, 0.5, 0], ["Rh", "2g", 0, 0.5, 0.632], ["Zn", "1c", 0.5, 0.5, 0.5], ["Ge", "1d", 0, 0, 0.5], ["Ge", "2g", 0, 0.5, 0.873]], "relaxed_in": "r²SCAN", "starting_structure": "a calculated one from the Alexandria database"}, "values": {"plasma_frequency_eV": 3.95, "rms_fermi_velocity_1e5_m_per_s": 5.27, "resistivity_times_mean_free_path_1e-16_ohm_m2": 17.1, "lowest_plasma_frequency_eV": 3.26, "highest_plasma_frequency_eV": 4.26, "resistivity_times_mean_free_path_along_best_axis_1e-16_ohm_m2": 14.7, "resistivity_times_mean_free_path_along_worst_axis_1e-16_ohm_m2": 25.5}, "ground_state": {"method": "r²SCAN", "program": "dft", "energy_above_hull_meV_per_atom": 11, "magnetic_order": "none"}, "notes_on_the_results": {"notes": ["The plasma frequency is 4.26 eV in the ab plane and 3.26 along c, with a root mean square of 3.95. On their own k-mesh, these sums have 0.38 states per eV and atom at the Fermi level.", "The resistivity times λ is 14.7 × 10⁻¹⁶ Ω m² in the ab plane and 25.5 along c, with a harmonic mean of 17.1."]}, "run_times": {"this_property": ["r²SCAN single point with band energies (10 atoms, 256 k-points, bands at 50 k-points): 31 s on 4 vCPUs (AMD EPYC).", "r²SCAN single point with band energies, 2 runs (10 atoms, 256 k-points): 13 s (bands at 126 k-points) and 35 s (bands at 320 k-points) on 16 vCPUs (AMD EPYC).", "BoltzTraP2, band interpolation and Boltzmann transport, 2 runs (10 atoms, 9 bands): 5 s (50 irreducible k-points) and 5 s (126 irreducible k-points) on 4 vCPUs (AMD EPYC).", "Together these used 16 vCPU-minutes."]}}